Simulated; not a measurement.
{"material": "amorphous Al₄₁Sr₂₃Lu₁₉Hf₁₇ oxynitride with 35% N", "family": "amorphous high-κ oxides", "design": {"base": "Al", "second": "Sr", "second_percent": 23, "third": "Lu", "third_percent": 19, "fourth": "Hf", "fourth_percent": 17, "nitrogen": 35}, "nominal_atomic_percent": {"Al": 18.21, "Hf": 7.55, "Lu": 8.44, "N": 19.45, "O": 36.12, "Sr": 10.22}, "method": "One cell of this glass, which learned potentials quenched from the melt and DFT then relaxed. One cell's values scatter about the glass's. Springs kept the hot anions from pairing. So fast a quench leaves more disorder than a real glass has, and the composition may really crystallise or unmix. VASP then calculated the cells in r²SCAN+rVV10 at one k-point, without spin. A cell counts as relaxed if no force is over 0.15 eV/Å. A learned potential proposes how the ions follow a strain or a field, and directions in which it slides are pinned. That can leave one cell's modulus a fifth too high. The moduli are Voigt's averages, an upper bound. Neighbours are counted within 1.32 times the cation's usual distance to its three nearest anions, and their means are over the cations. The mean bond length averages each kind of bond's median. The formation energy is from the elements' crystals and molecules, whose runs had their own cutoff and k-meshes, with no correction. The electrons' responses are plain r²SCAN's. The spectrum is of independent electrons on a finer mesh, with the empty bands raised by HSE06's shift. Tauc's line is fitted where α is 30,000 to 200,000 per cm, and no gap is given where it ends well below the cells' lowest transitions. The index is at 633 nm, from ε∞ in a finite field, with that spectrum's dispersion.", "check_against_measurements": {"summary": "Against measurements on dense films and bulk glasses of oxides and oxynitrides, this method's mean error, and its root-mean-square error in a change, were: density 1% low and 5% (45 cases); Young's modulus 18% low and 21% (29 cases); index 1% high and 3% (34 cases); dielectric constant κ 3% low and 37% (76 cases); Tauc gap 13% low and 23% (31 cases, and 1 with no value). Over amorphous materials of all sorts, they were 1% high and 2% for 50 bond lengths, and 1% high and 13% for 53 coordination numbers. No formation energy or thermal conductivity was compared.", "properties": {"density": {"bar": "met", "least_change_taken_as_resolved": "12%"}, "Young's modulus": {"bar": "missed, with an error in a change of 21% (23% among films), against a bar of 11% and 64% for predicting no change", "least_change_taken_as_resolved": "26%"}, "refractive index": {"bar": "missed, with an error in a change of 4.1% among films, against a bar of 3.5% and 19% for predicting no change", "least_change_taken_as_resolved": "7%"}, "dielectric constant κ": {"bar": "missed, with an error in a change of 37% (45% among films), against a bar of 15% and 90% for predicting no change", "least_change_taken_as_resolved": "57%"}, "Tauc gap": {"bar": "missed, with an error in a change of 23%, against a bar of 9% and 39% for predicting no change", "least_change_taken_as_resolved": "26%"}, "mean bond length": {"bar": "missed, with an error in a change of 2.7% among films, against a bar of 2% and 22% for predicting no change", "least_change_taken_as_resolved": "4%"}, "mean coordination number": {"bar": "missed, with an error in a change of 13% (15% among films), against a bar of 10% and 69% for predicting no change", "least_change_taken_as_resolved": "17%"}}}, "atoms_in_the_cell": {"Al": 19, "Hf": 7, "Lu": 8, "N": 19, "O": 36, "Sr": 10}, "density_g_per_cm3": 5.942, "youngs_modulus_gpa": 124.638, "mean_coordination": 5.068, "mean_bond_length_angstrom": 2.167, "formation_energy_ev_per_atom": -2.695, "static_dielectric_constant": 13.296, "refractive_index": 2.008, "tauc_gap_ev": 4.029, "bulk_modulus_gpa": 104.066, "shear_modulus_gpa": 47.924, "electronic_dielectric_constant": 3.877, "hse06_gap_between_levels_at_gamma_ev": 3.348, "failures": [], "structure_from_the_learned_potential": {"cubic_cell_side_angstrom": 11.094, "positions_angstrom": {"Al": [[5.106, 2.642, 1.275], [5.309, 8.489, 8.321], [9.643, 0.171, 2.102], [2.705, 3.354, 6.274], [10.61, 3.284, 1.987], [4.323, 8.191, 1.623], [8.384, 5.955, 5.279], [0.345, 4.91, 4.035], [3.75, 5.448, 0.939], [4.959, 1.801, 4.504], [4.769, 10.943, 10.781], [1.27, 6.444, 1.687], [2.511, 7.261, 9.807], [3.208, 6.075, 7.606], [10.117, 9.942, 8.185], [9.833, 4.159, 6.558], [0.267, 2.352, 4.937], [9.063, 6.117, 1.141], [10.682, 1.655, 10.647]], "Hf": [[0.191, 2.217, 8.039], [3.201, 6.964, 3.972], [1.774, 10.649, 9.137], [2.124, 11.08, 5.922], [4.913, 0.05, 7.35], [10.946, 8.814, 0.012], [7.753, 8.715, 6.954]], "Lu": [[4.844, 9.55, 4.74], [7.764, 3.799, 10.983], [6.066, 6.036, 2.616], [6.505, 0.343, 2.066], [8.042, 8.887, 3.328], [5.966, 6.099, 9.815], [7.95, 3.369, 3.234], [2.957, 3.529, 3.245]], "N": [[6.988, 7.659, 8.469], [10.893, 0.347, 9.251], [10.715, 7.03, 0.982], [4.437, 1.733, 2.739], [4.987, 7.857, 3.382], [5.751, 9.399, 6.701], [9.204, 4.327, 1.554], [5.808, 1.321, 0.132], [5.102, 6.756, 0.668], [10.841, 1.578, 1.364], [1.961, 1.831, 7.138], [8.026, 5.939, 10.695], [3.795, 5.395, 2.857], [2.277, 6.109, 0.145], [4.168, 0.437, 5.498], [1.576, 8.871, 10.016], [10.083, 2.35, 6.297], [1.472, 3.803, 4.974], [4.13, 7.172, 8.79]], "O": [[3.796, 3.667, 0.681], [7.258, 5.146, 4.256], [9.793, 8.318, 7.297], [8.524, 10.551, 7.481], [1.048, 6.574, 3.648], [3.121, 6.622, 5.943], [2.492, 9.237, 4.907], [8.307, 1.352, 2.636], [3.501, 4.343, 7.544], [10.751, 4.297, 8.039], [6.652, 2.262, 4.791], [9.498, 9.054, 9.786], [2.54, 8.032, 2.132], [9.21, 2.489, 10.054], [8.281, 5.039, 6.82], [1.107, 0.855, 4.373], [9.616, 10.258, 3.706], [8.211, 10.17, 1.412], [5.822, 1.67, 7.926], [3.1, 0.399, 10.45], [4.91, 9.798, 1.064], [6.416, 3.799, 1.721], [7.948, 7.158, 2.124], [0.961, 2.629, 9.955], [1.628, 6.429, 8.425], [6.625, 10.323, 3.917], [0.003, 10.116, 1.475], [8.097, 7.689, 5.192], [6.077, 4.093, 9.488], [10.296, 3.216, 3.743], [3.141, 10.312, 7.72], [10.139, 5.454, 5.211], [5.427, 10.047, 9.36], [4.089, 3.212, 5.157], [0.628, 10.148, 7.153], [0.921, 4.473, 2.233]], "Sr": [[7.619, 0.842, 9.345], [6.075, 3.807, 6.75], [9.247, 6.453, 8.711], [0.456, 4.867, 10.237], [0.525, 9.009, 3.471], [0.89, 7.716, 6.531], [7.332, 8.528, 11.003], [8.43, 0.694, 5.269], [2.049, 0.492, 1.727], [3.879, 2.796, 9.48]]}}, "structure_relaxed_by_dft": {"cubic_cell_side_angstrom": 11.09, "positions_angstrom": {"Al": [[5.097, 2.636, 1.265], [5.32, 8.475, 8.306], [9.651, 0.172, 2.106], [2.7, 3.358, 6.275], [10.61, 3.273, 1.991], [4.32, 8.175, 1.62], [8.385, 5.96, 5.281], [0.343, 4.902, 4.022], [3.747, 5.441, 0.928], [4.951, 1.804, 4.51], [4.766, 10.927, 10.772], [1.287, 6.48, 1.682], [2.502, 7.257, 9.803], [3.207, 6.067, 7.609], [10.097, 9.964, 8.192], [9.833, 4.167, 6.559], [0.265, 2.358, 4.942], [9.073, 6.122, 1.138], [10.68, 1.647, 10.649]], "Hf": [[0.179, 2.207, 8.037], [3.189, 6.956, 3.971], [1.762, 10.641, 9.11], [2.129, 0.004, 5.904], [4.906, 0.037, 7.36], [10.92, 8.835, 0.012], [7.771, 8.712, 6.952]], "Lu": [[4.837, 9.543, 4.731], [7.767, 3.791, 11.0], [6.06, 6.0, 2.61], [6.508, 0.353, 2.065], [8.027, 8.888, 3.316], [5.978, 6.076, 9.801], [7.967, 3.369, 3.265], [2.942, 3.509, 3.231]], "N": [[7.002, 7.653, 8.457], [10.881, 0.339, 9.269], [10.717, 7.054, 0.98], [4.433, 1.728, 2.736], [4.984, 7.84, 3.377], [5.766, 9.392, 6.694], [9.214, 4.339, 1.57], [5.796, 1.315, 0.124], [5.101, 6.747, 0.662], [10.835, 1.566, 1.364], [1.958, 1.837, 7.138], [8.043, 5.949, 10.687], [3.777, 5.392, 2.844], [2.273, 6.111, 0.144], [4.161, 0.437, 5.495], [1.538, 8.857, 9.987], [10.072, 2.352, 6.297], [1.463, 3.81, 4.986], [4.123, 7.181, 8.785]], "O": [[3.791, 3.661, 0.67], [7.229, 5.145, 4.29], [9.811, 8.34, 7.296], [8.511, 10.565, 7.49], [1.049, 6.561, 3.62], [3.129, 6.617, 5.941], [2.472, 9.24, 4.906], [8.32, 1.348, 2.646], [3.51, 4.338, 7.543], [10.749, 4.279, 8.043], [6.645, 2.258, 4.785], [9.479, 9.064, 9.779], [2.535, 8.027, 2.132], [9.215, 2.481, 10.051], [8.292, 5.054, 6.828], [1.108, 0.873, 4.367], [9.61, 10.261, 3.71], [8.234, 10.167, 1.395], [5.81, 1.676, 7.885], [3.101, 0.377, 10.426], [4.893, 9.786, 1.063], [6.409, 3.78, 1.74], [7.954, 7.135, 2.134], [0.964, 2.617, 9.954], [1.625, 6.407, 8.43], [6.617, 10.336, 3.916], [0.017, 10.119, 1.493], [8.102, 7.691, 5.192], [6.08, 4.048, 9.492], [10.296, 3.199, 3.742], [3.12, 10.289, 7.693], [10.122, 5.44, 5.183], [5.425, 10.042, 9.347], [4.081, 3.212, 5.156], [0.612, 10.203, 7.156], [0.931, 4.441, 2.233]], "Sr": [[7.593, 0.868, 9.33], [6.069, 3.832, 6.734], [9.276, 6.453, 8.702], [0.452, 4.85, 10.267], [0.506, 8.998, 3.49], [0.953, 7.795, 6.593], [7.321, 8.512, 10.99], [8.411, 0.687, 5.279], [2.071, 0.475, 1.698], [3.863, 2.787, 9.463]]}}, "run_times": ["melt and quench on the learned potential PET-MAD-S 1.6 (with VASP's single points, to correct its pressure), 6 runs (97 to 104 atoms): 8,535 to 11,217 s each on 4 vCPUs (AMD EPYC).", "r²SCAN+rVV10 relaxation in VASP, 6 runs (97 to 104 atoms): 1,278 to 5,784 s each on 16 vCPUs (AMD EPYC, Intel Xeon).", "r²SCAN response to a field in VASP, 4 runs (99 to 104 atoms): 1,609 to 2,867 s each on 16 vCPUs (AMD EPYC, Intel Xeon).", "r²SCAN+rVV10 force constants in VASP, 4 runs (99 to 104 atoms): 974 to 1,330 s each on 16 vCPUs (AMD EPYC).", "r²SCAN+rVV10 elastic constants in VASP, 6 runs (97 to 104 atoms): 1,263 to 3,114 s each on 16 vCPUs (AMD EPYC, Intel Xeon).", "HSE06 levels in VASP, 4 runs (99 to 104 atoms): 453 to 728 s each on 16 vCPUs (AMD EPYC).", "r²SCAN optical spectrum in VASP, 4 runs (99 to 104 atoms): 975 to 1,213 s each on 16 vCPUs (AMD EPYC, Intel Xeon)."]}